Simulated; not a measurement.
{"formula": "CoVO4", "space_group": "Cmcm", "property": "Bader charges", "method": {"name": "r²SCAN+U (U = 2.3 eV on Co and 1 eV on V), with Bader's analysis of the density", "program": "our DFT code", "known_error": "In our tests on over 100 crystals, our DFT code's and VASP's mean charges of an element differed by 0.01 e in the median, and by about 0.3 e at most, in perchlorates, where our DFT code's match a calculation with all the electrons."}, "notes": ["Sites are numbered by element in the order of the structure's list, and are given only where an element's atoms differ by 0.05 e or more.", "A Bader charge is not an oxidation state: in a salt it's usually smaller, and in an alloy it also counts how the atoms share the space.", "Our own script averages the atoms' charges, and gives any maximum of the density on a bond between two like atoms of a non-metal or metalloid to those atoms.", "The remaining notes are on the crystal's structure and ground state.", "In a compound of low-spin Fe, Co or Ni without moments, the gap in r²SCAN+U can be too wide as well as too narrow."], "caution": "The crystal's structure or ground state is in some doubt; see the notes after the results.", "values": {"mean_charges_e": {"Co": 1.6, "V": 2.28, "O": -0.97}, "charges_of_unlike_sites_e": {"O1": -0.89, "O2": -1.04}, "mean_basin_volumes_Å3": {"Co": 7.2, "V": 7.6, "O": 12.3}}, "structure": {"cell": {"a": 5.451, "b": 8.128, "c": 5.763}, "sites": [["Co", "4a", 0, 0, 0], ["V", "4c", 0, 0.3536, 0.25], ["O", "8f", 0, 0.2306, 0.0228], ["O", "8g", 0.2308, 0.9828, 0.25]], "relaxed_in": "r²SCAN+U (U = 2.3 eV on Co and 1 eV on V)", "starting_structure": "a calculated one from the Materials Project"}, "ground_state": {"method": "r²SCAN+U", "program": "our DFT code", "energy_above_hull_meV_per_atom": 38, "magnetic_order": "none"}, "notes_on_the_results": {"notes": ["The remaining notes are on the crystal's structure and ground state.", "Only estimates put some other structures of this formula higher, so one may still be lower. They rest partly on a stored DFT result in our DFT code's r²SCAN+U+rVV10, shifted by a fit to the scale of our DFT code's r²SCAN+U, and partly on a structure that a learned potential relaxed, and DFT didn't."]}, "run_times": {"this_property": ["Our DFT code, r²SCAN+U single point with Bader charges (12 atoms, 320 k-points): 26 s on 4 vCPUs (AMD EPYC)."]}}